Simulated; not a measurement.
{"step": "MoNF5* → MoF5* + N*", "face": "β-Mo₂N(001)", "about": "Part of a network of reactions for the thermal atomic layer deposition of Mo2N on itself. The slab was cut from the crystal at rev-vdW-DF2's lattice (a = 4.244, c = 7.987 Å), and is 10.3 Å thick, with its lowest 67% of atoms held and Mo and N outermost. In rev-vdW-DF2 it had the lowest surface energy of 12 endings with the film's own formula, of 8 low-index faces that aren't polar, each in its smallest cell. In rev-vdW-DF2's tests of this slab with Cl, CO and an adatom, a finer k-mesh than the energies' moved an energy of adsorption by up to 0.03 eV (1.3%), a wider cell (where the site was the same) by 0.01 eV (0.4%), and more held layers by 0.01 eV (0.6%), where the percentages are of those energies' mean size. In rev-vdW-DF2 3.5% of the bulk crystal's phonon modes are imaginary, down to 125i cm⁻¹, so it may distort, though this slab didn't. By that functional's static energies this ending would take up more N wherever the film is stable, so a lone fragment here binds to a face that would probably be partly covered. Vibrations are taken on a rigid slab, so by the reduced mass the stretch of a bond to one of its N, other than H's, can be a quarter or more too low. The film is taken to be this form of the crystal, though it may grow in another, or be amorphous.", "method": "Plane-wave PAW DFT in our DFT code. rev-vdW-DF2 made the structures and vibrations, from starts that learned potentials proposed, and r²SCAN+rVV10, optB88-vdW and RPBE are single points on those structures. optB88-vdW is close kin to rev-vdW-DF2, so their agreement shows little, and RPBE has no dispersion, so it binds large fragments too weakly. A star marks what is adsorbed. Each fragment is alone in its cell on a clean face, where a film that grows is crowded and rough. Energies are electronic, with no zero-point energy unless they say so. The slab is Mo72N36, with its lowest 72 atoms held, in a cell of 1.08 nm² by 27.5 Å, with a dipole correction. Its k-mesh is 2×2 shifted for structures and 3×3 shifted for energies, which are extrapolated from a Gaussian smearing of 0.2 eV. Each energy had a search for lower electronic states. rev-vdW-DF2's also tested for a magnet, and the other methods have spin only where it found one. Wavenumbers are with the slab held still, so by the reduced mass the stretch of a bond to one of its atoms is too low, by up to about half where that atom is much the lighter. Reactants and products are each at their lowest found, and apart, from runs that aren't among those timed here. For a metal complex that any cycle doses, a whole silane, H2, O2, O3 and N2O, that is only among the forms in which it lands from the gas. Atoms count as bonded within 1.22 times the sum of their covalent radii plus 0.1 Å, and hollows of different stacking aren't told apart.", "search": "The learned potential PET-MAD began 18 scans and 40 guesses with the bonds half made, and refined the lowest, which it also tried at 24 other places. Another learned potential climbed from 32 copies of the lowest tops. DFT tried 3 of the lowest paths, and a lower one may exist. Moves between sites and conformers are taken to be faster than the step. One calculator jumped between all these structures, which is the likely cause of any warning on its trajectory's energy.", "known_errors": ["Against 15 barriers of small molecules on Ru, Rh, Ir and NiAl, derived from measurements (three are those of functionals that match molecular beams, one of them RPBE), the mean absolute error was 0.41 eV (46% of the mean size) in rev-vdW-DF2, 0.50 (55%) in r²SCAN+rVV10, 0.35 (39%) in optB88-vdW and 0.16 (18%) in RPBE. On average rev-vdW-DF2 put the 7 from the gas 0.56 eV (77%) too low, the 5 splittings on the surface 0.29 eV (31%) too low and the 3 recombinations 0.28 eV (22%) too high. In rev-vdW-DF2, 29 differences between them of over 0.2 eV (0.87 on average) were 58% off, and 86% had the right sign. So rev-vdW-DF2 missed our pass mark (0.2 eV and 25%, with differences under 50% off and 85% right in sign). RPBE met it. Trends between faces are barely tested. No measured case had a halogen, a precursor or a large ligand, or was on Mo or a silicide.", "In all 26 whole reactions that were checked against tabulated enthalpies (of metal halides, carbonyls and RuO₄), all four methods put the way from the gaseous precursor to the film too far uphill, by a mean 1.6 to 1.9 eV a molecule (47% to 57% of the mean size). Their spread doesn't show this error, and how it's shared among the steps is unknown.", "A random 162 steps were searched again on PET-MAD alone, about three times as hard and from another seed. In rev-vdW-DF2 its top was over 0.1 eV lower (about 14% of a typical barrier) in 24, and that much higher in 11. Only 10 of the lower ones were converged saddles that lead to the products, and those were at most 0.5 eV lower.", "As a test of the program alone, VASP made r²SCAN+rVV10 single points on the same structures for 1099 steps of smaller fragments without spin. Its barriers differed from our DFT code's by a mean 0.004 eV (0.6% of their mean size), and by at most 0.03."], "outcome": "The top is a saddle that was converged on DFT's forces, with a negative curvature along its mode. DFT relaxations from its two sides gave the structures before and after it. Those could stop at 0.05 eV/Å, so either may be a shelf and no true minimum.", "top_above_the_reactants_eV": {"rev-vdW-DF2": 0.61, "r²SCAN+rVV10": 0.83, "optB88-vdW": 0.68, "RPBE": 0.8, "range": "0.22 eV, 30% of their mean size (0.22 eV without RPBE)"}, "reaction_energy_eV": {"rev-vdW-DF2": -1.45, "r²SCAN+rVV10": -1.48, "optB88-vdW": -1.39, "RPBE": -1.58, "range": "0.19 eV, 13% of their mean size (0.09 eV without RPBE)", "signs": "agree"}, "rates": {"about": "By transition-state theory, at kT/h over the highest in free energy of the top and the two sides, with no tunnelling, diffusion or count of equivalent paths. Where two fragments meet, a constant is per site, and is to be multiplied by both coverages. The adsorbate's atoms vibrate harmonically on a rigid slab, with imaginary modes and those under 50 cm⁻¹ raised to that, which understates the entropy of what is loosely bound.", "°C": [200, 300, 400], "forward": {"rev-vdW-DF2_zero_point_change_to_the_top_eV": -0.02, "rev-vdW-DF2_prefactor_over_the_top_at_300_°C_per_s": "2.1e+12", "log10_rate_constant_per_s": {"rev-vdW-DF2": [6.0, 7.1, 7.9], "r²SCAN+rVV10": [3.7, 5.2, 6.3], "optB88-vdW": [5.3, 6.6, 7.4], "RPBE": [4.0, 5.4, 6.5], "range": [2.3, 1.9, 1.6], "range_without_RPBE": [2.3, 1.9, 1.6]}}, "backward": {"rev-vdW-DF2_zero_point_change_to_the_top_eV": -0.02, "rev-vdW-DF2_prefactor_over_the_top_at_300_°C_per_s": "4.4e+12", "log10_rate_constant_per_s": {"rev-vdW-DF2": [-9.1, -5.3, -2.6], "r²SCAN+rVV10": [-11.7, -7.4, -4.4], "optB88-vdW": [-9.1, -5.3, -2.6], "RPBE": [-12.5, -8.1, -5.0], "range": [3.4, 2.8, 2.4], "range_without_RPBE": [2.6, 2.1, 1.8]}}}, "in_rev-vdW-DF2": {"apart": {"MoNF5*": "Mo to 4 Mo; F to 1 Mo (×4); N to 5 Mo", "MoF5*": "Mo to 4 Mo; F to 1 Mo (×4)", "N*": "N to 4 Mo"}, "along_the_path": {"before": {"eV_against_the_top_on_the_structures_mesh": -0.18, "parting_Mo1–N7_Å": 2.05, "bonded": "Mo to 4 Mo and 1 N; F to 1 Mo (×4); N to 3 Mo"}, "top": {"eV_against_the_top_on_the_structures_mesh": 0.0, "parting_Mo1–N7_Å": 2.46, "bonded": "Mo to 4 Mo and 1 N; F to 1 Mo (×4); N to 5 Mo"}, "after": {"eV_against_the_top_on_the_structures_mesh": -1.03, "parting_Mo1–N7_Å": 3.47, "bonded": "Mo to 4 Mo and 1 N; F to 1 Mo (×4); N to 5 Mo"}}, "at_the_top": {"bonds_to_the_slab_Å": {"Mo1–N(s)": [2.07], "Mo1–Mo(s)": [2.64, 2.67, 3.34, 3.35], "F3–Mo(s)": [2.08], "F4–Mo(s)": [2.12], "F5–Mo(s)": [2.16], "F6–Mo(s)": [2.12], "N7–Mo(s)": [2.13, 2.18, 2.2, 2.28, 2.35]}, "own_bonds_Å": {"Mo1–F2": 1.89, "Mo1–F3": 2.16, "Mo1–F4": 2.05, "Mo1–F5": 2.04, "Mo1–F6": 2.13, "Mo1–N7": 2.46}, "bader_charge_e": -2.42, "bader_charges_e": {"Mo1": 2.1, "F2": -0.58, "F3": -0.68, "F4": -0.65, "F5": -0.65, "F6": -0.68, "N7": -1.29}, "work_function_eV": {"clean": 4.15, "with_it": 5.45}, "d_band_centre_of_the_bonded_atoms_when_clean_eV": -0.32, "largest_move_of_a_slab_atom_Å": 0.31, "wavenumbers_cm-1": "65i 115 121 131 138 195 208 231 242 279 284 311 318 339 357 393 409 454 469 492 628", "structure_Å": "Mo1 0.00 0.00 1.65; F2 -0.21 0.00 3.53; F3 -1.66 -1.38 1.74; F4 0.92 1.80 1.94; F5 0.99 -1.76 1.88; F6 -1.68 1.32 1.67; N7 2.02 0.03 0.26; Mo(s) -2.20 1.49 -0.37; Mo(s) 0.80 -1.63 -0.27; N(s) -0.77 -0.05 -0.27; Mo(s) -2.24 -1.60 -0.24; Mo(s) 0.79 1.78 -0.17; Mo(s) 2.27 -0.01 -2.08; Mo(s) 3.75 1.43 -0.26; Mo(s) 3.65 -1.35 -0.28"}}, "doubts": ["Some of these results are doubtful; see the notes after them."], "notes_on_the_results": {"doubts": ["MoNF5* has a moment in r²SCAN+rVV10 that differs from rev-vdW-DF2's by over 2 μB, so that energy may include the slab's own magnetism.", "MoF5* has a moment in r²SCAN+rVV10 that differs from rev-vdW-DF2's by over 2 μB, so that energy may include the slab's own magnetism."]}, "run_times": ["a search for a fragment's poses with the learned potential PET-MAD (115 atoms): 784 s on 16 vCPUs (AMD EPYC).", "a search for a step's saddles with the learned potential PET-MAD (115 atoms): 2,633 s on 16 vCPUs (Intel Xeon).", "rev-vdW-DF2 search for a saddle and its ends in our DFT code, with the learned potential PET-MAD choosing the steps, 2 runs (115 atoms): 914 to 1,152 s each on 16 vCPUs (Intel Xeon).", "rev-vdW-DF2 relaxation of a slab in our DFT code (108 atoms): 56 s on 16 vCPUs (AMD EPYC).", "rev-vdW-DF2 single point on a slab in our DFT code, with a search for lower electronic states, 3 runs (108 to 115 atoms): 31 to 1,487 s each on 16 vCPUs (AMD EPYC, Intel Xeon).", "r²SCAN+rVV10 single point on a slab in our DFT code, with a search for lower electronic states, 2 runs (108 to 115 atoms): 227 to 794 s each on 16 vCPUs (AMD EPYC, Intel Xeon).", "optB88-vdW single point on a slab in our DFT code, with a search for lower electronic states, 2 runs (108 to 115 atoms): 95 to 102 s each on 16 vCPUs (AMD EPYC, Intel Xeon).", "RPBE single point on a slab in our DFT code, with a search for lower electronic states, 2 runs (108 to 115 atoms): 122 to 197 s each on 16 vCPUs (Intel Xeon).", "searches for saddles and their ends with a learned potential, and not DFT (115 atoms): 21 s on one shared H100.", "rev-vdW-DF2 force constants of an adsorbate by finite differences in our DFT code, 2 runs (115 atoms): 485 to 1,154 s each on 16 vCPUs (AMD EPYC, Intel Xeon)."]}